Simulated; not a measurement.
{"formula": "MgWO4", "space_group": "P2/c", "property": "the electronic and static permittivities, Born charges and optical vibrations at Γ", "method": {"name": "the dielectric response, starting from the crystal as relaxed in revPBE", "program": "our DFT code", "run_in": "revPBE", "as_run": ["Our DFT code calculated the response to a field and the vibrations at Γ by perturbation theory in revPBE, for the relaxed crystal."], "by_quantity": ["birefringence: revPBE, of the electrons alone, at long wavelengths; in size", "refractive index: revPBE, of the electrons alone, at long wavelengths"], "in_general": "Perturbation theory gives the electronic permittivity and, except in most magnets, the Born charges. Where it can't take the ground state's functional, another stands in. Harmonic vibrations give the ions' part. Against measurements, r²SCAN's electronic permittivity was typically 5% off (HSE06's 2%), at worst 31% high or 66% low, and the top frequency 3%. Across 120 crystals, r²SCAN's static permittivity was typically 4% off below 20, and 21% above. Our DFT code gives the electrons' response and force constants. A repeat uses VASP. Our own scripts take slopes where runs give only forces or Berry phases, impose symmetry and sum rules, find the modes, and apply Gonze and Lee's formulas."}, "notes": ["Our DFT code calculated the response to a field and the vibrations at Γ by perturbation theory in revPBE, for the relaxed crystal."], "values": {"electronic_permittivity": 4.26, "static_permittivity": 15.4, "refractive_index": 2.065, "birefringence": 0.227, "lowest_optical_vibration_at_Γ_in_cm⁻¹": 83, "highest_vibration_at_Γ_without_the_longitudinal_shift_in_cm⁻¹": 873, "highest_vibration_at_Γ_with_the_longitudinal_shift_in_cm⁻¹": 875}, "structure": {"cell": {"a": 4.778, "b": 5.812, "c": 5, "beta": 90.78}, "sites": [["Mg", "2e", 0, 0.1748, 0.25], ["W", "2f", 0.5, 0.6808, 0.25], ["O", "4g", 0.2445, 0.1268, 0.6013], ["O", "4g", 0.2865, 0.3923, 0.0613]], "relaxed_in": "revPBE", "starting_structure": "a measured one from the Crystallography Open Database"}, "notes_on_the_results": {"notes": ["Electronic permittivity ε∞, with the ions held: 4.11 along b, and from 3.87 to 4.81 in the plane of a and c, with a mean of 4.26. Well below the gap and above the vibrations, the mean gives a refractive index of 2.065, and the birefringence is 0.227.", "Born charges in e, as means over directions: Mg +2.71 (principal values +2.40, +2.54 and +3.18), W +5.55 (principal values +4.24, +5.28 and +7.14), O1 −1.97 (principal values −3.68, −1.25 and −0.97), O2 −2.16 (principal values −3.68, −1.87 and −0.93).", "Static permittivity, with the ions free and the cell held: 12.9 along b, and from 13.0 to 20.3 in the plane of a and c, with a mean of 15.4. Of the 11.1 that the ions add to the mean, 2.37 comes from the vibration at 234 cm⁻¹ (kinetic energy 80% O and 17% W), 1.42 from that at 259 cm⁻¹ (73% Mg and 25% O) and 1.38 from that at 226 cm⁻¹ (89% Mg). The lowest vibration that adds 0.1 or more is at 174 cm⁻¹ (70% O and 23% Mg), and adds 1.10. The polar vibrations' mean frequency, weighted by what each adds and taken over inverse squares, is 261 cm⁻¹.", "Optical vibrations at Γ, without the longitudinal shift, run from 83 to 873 cm⁻¹, and number 33. The lowest one's kinetic energy is 88% W, and the highest one's 96% O. With the field that a long polar wave brings, the highest frequency in any direction is 875 cm⁻¹."]}, "run_times": {"this_calculation": ["Our DFT code, revPBE DFPT Γ-point phonons, permittivity and Born charges with their ground state (12 atoms, 72 k-points, 288-point k-mesh for the field's response in a reduced basis): 4.2 min on 16 vCPUs (Intel Xeon)."]}}